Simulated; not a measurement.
{"formula": "Mg2ZnBi2", "space_group": "Ibam", "property": "orbital make-up of the electronic states", "method": {"name": "r²SCAN+rVV10, with Löwdin's projections of the states", "program": "our DFT code", "known_error": "In our tests on 61 crystals, our DFT code and VASP agreed within 0.05 eV on a centre and 1 point on a share nine times in ten, but another choice of orbitals often changes a share by 10 to 60% of itself, and typically moves a centre by 0.1 eV, or by 0.3 for an early metal's d and 0.7 for a metal's p."}, "notes": ["Our DFT code projects the states on free atoms' orbitals, made orthogonal by Löwdin's method, and our own script averages over energy, so counts and shares are approximate.", "A shell's centre is the mean energy of the middle 80% of its filled states, over all its element's atoms, and its marks are the means around their 10% and 90% points. Its count includes its share of the bonds, so a formally empty shell has one too.", "In our tests against measurement (in arXiv:1505.05245 and arXiv:2007.11150), r²SCAN put the d states of Zn and Cd 1.6 to 3.2 eV too high.", "Energies are from the Fermi level, and states are counted down to −17 eV. A shell may have gaps between its marks, so its centre is a mean and needn't be a level. Weight in a distant band can pull a mark far out, and the centre too.", "Densities of states are of both spins, and are converged to about 5%, except beside narrow peaks and in dips. Those at the Fermi level are averaged over about 0.1 eV, so beside a steep edge they take in its tail.", "The rest of the states lies in shells that aren't named, such as most elements' outer s, or in no orbital, as between the atoms. Most metals' empty p shells aren't projected on, so their neighbours' counts and shares take in part of that weight.", "These states are calculated without spin–orbit coupling, which would split Bi 6p."], "caution": "The crystal's structure or ground state is in some doubt; see the notes after the results.", "structure": {"cell": {"a": 6.957, "b": 12.365, "c": 5.817}, "sites": [["Mg", "8j", 0.1588, 0.3977, 0], ["Zn", "4a", 0, 0, 0.25], ["Bi", "8j", 0.2356, 0.1467, 0]], "relaxed_in": "r²SCAN+rVV10", "starting_structure": "a guess, made by putting other elements into another crystal's structure, and relaxing or resizing it with learned potentials"}, "values": {"filled_shells": {"Zn 3d": {"electrons_per_atom": 10.0, "centre_eV": -7.87, "lower_mark_eV": -8.1, "upper_mark_eV": -7.7}, "Bi 6s": {"electrons_per_atom": 1.9, "centre_eV": -11.08, "lower_mark_eV": -11.9, "upper_mark_eV": -6.9}, "Bi 6p": {"electrons_per_atom": 4.5, "centre_eV": -2.64, "lower_mark_eV": -5.3, "upper_mark_eV": -0.7}}, "states_at_the_fermi_level_per_eV_per_atom": 0.16, "mean_states_per_eV_per_atom_in_ranges_from_the_fermi_level": {"−1.5 to 0 eV": 0.39, "−0.3 to 0 eV": 0.23, "0 to 0.3 eV": 0.095, "0 to 1.5 eV": 0.26}, "shares_at_the_fermi_level_percent": {"Bi 6p": 70, "Bi 6s": 2, "Zn 3d": 1, "the rest": 28}, "states_at_the_fermi_level_per_eV_per_atom_of_its_element": {"Zn 3d": 0.006, "Bi 6s": 0.007, "Bi 6p": 0.27}}, "ground_state": {"method": "r²SCAN+rVV10", "program": "our DFT code", "energy_above_hull_meV_per_atom": 57, "magnetic_order": "none"}, "notes_on_the_results": {"notes": ["Within 1.5 eV of the Fermi level the density of states, per eV and atom and averaged over about 0.1 eV, is highest (0.55) at the lower end of that range. Within 1.5 eV of the Fermi level it is lowest (0.076) at +0.25 eV.", "The remaining notes are on the crystal's structure and ground state.", "Another structure of this formula, one built by analogy with a form of Mg₂ZnAs₂, in space group P3m1, lies 8 meV per atom below the crystal.", "Spin–orbit coupling takes the ground state's density of states at the Fermi level from 0.16 to 0.23 per eV per atom."]}, "run_times": {"this_property": ["Our DFT code, r²SCAN+rVV10 single point with density of states (10 atoms, 7×7×7 k-mesh, 13×13×13 k-mesh for the density of states): 33 s on 16 vCPUs (AMD EPYC)."]}}